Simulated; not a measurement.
{"formula": "BiZnIn2O6", "space_group": "R3", "property": "electric field gradients and quadrupole couplings", "method": {"name": "r²SCAN", "program": "dft", "known_error": "In our tests on 74 crystals, none a known magnet or with a U, 83 quadrupole couplings lay typically 10% from the measured ones, but small ones can be far off, and in four salts with nearly degenerate d orbitals Fe's Mössbauer splittings were mostly 1.6 to 3 times too large."}, "notes": ["The gradients are for atoms at rest. Vzz is the tensor's principal value of largest size. A coupling is the size of eQVzz/h, for the isotope's tabulated quadrupole moment Q (Stone, IAEA, INDC(NDS)-0833, 2021, and for Bi arXiv:2503.19488). A site's number counts its element's sites in the structure's order. The gradients are calculated with harder PAW data than usual, which can change the gradients at elements other than Bi by about a tenth.", "Spin–orbit coupling is left out, which can move the gradients at and beside Bi and In. In our tests it moved some heavy elements' by next to nothing, and Bi's in Bi₂Se₃ by over half.", "The gradients are those of the magnetic state, whose order, uneven filling of the orbitals or slight distortion can give a site a gradient or an asymmetry that the structure's symmetry forbids. Where it makes a site's atoms differ, the largest is given. An NQR line leaves out the hyperfine field of that order, which would split it.", "The remaining notes are on the crystal's structure and ground state.", "The gap of an oxide of Zn, Cd, In or tetravalent Sn in r²SCAN is often half the real one.", "r²SCAN can choose the wrong magnetic order, or give one to a crystal that really has none."], "caution": "Some of these results are doubtful; see the notes after them.", "values": {"sites": {"Bi": {"Vzz_1e21_V_per_m2": 11.7, "asymmetry": 0.01, "Vzz_axis": "along c", "isotope": "209Bi", "quadrupole_coupling_size_MHz": 120, "highest_NQR_line_MHz": 19.9}, "Zn": {"Vzz_1e21_V_per_m2": 2.5, "asymmetry": 0.02, "isotope": "67Zn", "quadrupole_coupling_size_MHz": 7.38, "highest_NQR_line_MHz": 2.21}, "In1": {"Vzz_1e21_V_per_m2": 4.15, "asymmetry": 0.03, "isotope": "115In", "quadrupole_coupling_size_MHz": 77.5, "highest_NQR_line_MHz": 12.9}, "In2": {"Vzz_1e21_V_per_m2": 4.76, "asymmetry": 0.01, "isotope": "115In", "quadrupole_coupling_size_MHz": 88.9, "highest_NQR_line_MHz": 14.8}, "O1": {"Vzz_1e21_V_per_m2": -4.27, "asymmetry": 0.25, "isotope": "17O", "quadrupole_coupling_size_MHz": 2.65, "highest_NQR_line_MHz": 0.784}, "O2": {"Vzz_1e21_V_per_m2": -5.9, "asymmetry": 0.8, "isotope": "17O", "quadrupole_coupling_size_MHz": 3.65, "highest_NQR_line_MHz": 0.997}}}, "structure": {"cell": {"a": 5.526, "c": 14.569}, "sites": [["Bi", "3a", 0, 0, 0], ["Zn", "3a", 0, 0, 0.4994], ["In", "3a", 0, 0, 0.2144], ["In", "3a", 0, 0, 0.7182], ["O", "9b", 0.0053, 0.7015, 0.111], ["O", "9b", 0.0515, 0.3722, 0.2759]], "relaxed_in": "r²SCAN", "starting_structure": "a calculated one from the Alexandria database"}, "ground_state": {"method": "r²SCAN", "program": "dft", "energy_above_hull_meV_per_atom": 97, "magnetic_order": "antiferromagnetic"}, "notes_on_the_results": {"notes": ["By Löwdin's projections, Bi's p orbital along the axis of Vzz holds 0.54 electrons, and the two across it 0.55 each on average. These counts move charge from anions to cations, so they compare only between sites with like neighbours, and to about 0.03 electron. In our tests an imbalance of under 0.2 electron followed the gradient poorly.", "Where the asymmetry is near 1, Vzz's sign and axis say little.", "The remaining notes are on the crystal's structure and ground state.", "By the formula's charges, its Bi has a partly filled s shell, so in the real crystal those ions may split into two valences, and have no moments. In our tests the lowest forms of BaBiO₃, SrBiO₃ and BiO₂ had two Bi sites and no moments."]}, "run_times": {"this_property": ["r²SCAN single point with electric field gradients (20 atoms, 392 k-points, spin-polarised, 800 eV cutoff): 5.1 min on 16 vCPUs (AMD EPYC).", "r²SCAN single point (20 atoms, 392 k-points, spin-polarised): 6.6 min on 16 vCPUs (Intel Xeon).", "Together these used 3.1 vCPU-hours."]}}